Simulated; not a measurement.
{"formula": "LaMn3Ga4O12", "space_group": "Im-3", "property": "refractive index and optical absorption", "method": {"name": "r²SCAN+U by independent particles, moved to HSE06's gap, without excitons, local fields, phonons or spin–orbit coupling", "program": "dft", "known_error": "We have no test on magnets, and in our tests on 54 other crystals with direct gaps over 1.2 eV, it missed the refractive index measured below the gap by 3% on average."}, "notes": ["In a magnet one shift for all transitions is crude, and those within an ion's own shell, which colour many such crystals, are missing. r²SCAN+U misplaces the f levels of La, so the transitions from or to them are unreliable.", "The onsets share the error of HSE06's gap. In our tests on 44 magnetic insulators of 3d metals, HSE06 missed the measured gap, mostly an edge of absorption, by 0.7 eV on average, and was usually too wide.", "The remaining notes are on the crystal's structure and ground state.", "In our tests on oxides, the gap in r²SCAN with a U missed measured ones by 0.5 eV on average, and was about as often too wide as too narrow.", "r²SCAN+U can choose the wrong magnetic order, or give one to a crystal that really has none."], "structure": {"cell": {"a": 7.416}, "sites": [["La", "2a", 0, 0, 0], ["Mn", "6b", 0, 0.5, 0.5], ["Ga", "8c", 0.25, 0.25, 0.25], ["O", "24g", 0, 0.1767, 0.3096]], "relaxed_in": "r²SCAN+U (U = 1.7 eV on Mn)", "starting_structure": "a calculated one from the Alexandria database"}, "values": {"refractive_index_at_long_wavelengths": 2.11, "electronic_permittivity": 4.44, "refractive_index_at_589_nm": 2.16, "abbe_number": 28, "onset_of_direct_absorption_at_1_per_μm_eV": 4.45, "onset_above_band_gap_eV": 0.05, "onset_of_direct_absorption_at_10_per_μm_eV": 4.72, "direct_absorption_at_589_nm_per_μm": 0, "efficiency_of_an_ideal_solar_cell_0.5_μm_thick_by_direct_absorption_percent": 0.0}, "ground_state": {"method": "r²SCAN+U", "program": "dft", "energy_above_hull_meV_per_atom": 16, "magnetic_order": "antiferromagnetic"}, "notes_on_the_results": {"notes": ["Every transition is moved up by 1.41 eV, which makes the least direct gap 4.41 eV, as in HSE06. That is also its band gap.", "The transition across r²SCAN+U's least direct gap is forbidden or nearly so: its Kane energy 2|p|²/m is under 0.01 eV. The first transition at that point whose mean Kane energy is 1 eV or more lies 0.50 eV higher.", "Up to 11 eV, the mean ε₂, smoothed, has peaks of 3.7 at 4.9 eV, 5.1 at 6.2 eV, 3.9 at 7.6 eV and 5.0 at 10.3 eV."]}, "run_times": {"this_property": ["HSE06 single point with band energies (40 atoms, 3×3×3 k-mesh, bands at 4 k-points, spin-polarised): 54 s on 32 vCPUs (AMD EPYC).", "r²SCAN+U single point with independent-particle optics, 2 runs (40 atoms, 108 k-points, spin-polarised): 30 s (1 k-point for the optics, 111 empty bands) and 22 min (152 empty bands) on 16 vCPUs (AMD EPYC).", "Together these used 6.5 vCPU-hours."]}}